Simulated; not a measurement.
{"material": "amorphous Nb₀.₈Hf₀.₂O₂.₄ on Ge", "family": "amorphous insulators on silicon, germanium and other cubic channels", "design": {"channel": "Ge", "host": "Nb", "guest": "Hf", "share": 0.2, "nitrogen": 0}, "what": "one periodic stack of amorphous Nb₀.₈Hf₀.₂O₂.₄ and Ge(001), with two interfaces", "formula": "Hf7Nb28Ge88O100", "method": "A stack is periodic, with two abrupt interfaces on Ge(001), and has no native oxide, interlayer, hydrogen or fixed charge. The insulator has just enough extra anions to take the electrons of the faces' cut bonds. The insulator was melted and quenched between the faces by the learned potential PET-MAD, with every mass set to 25 u, under restraints that keep the channel whole, its back bonds free of anions, the anions apart and the film unpolarised. Then r²SCAN relaxed it for up to about eight steps at one k-point, with the channel's inner planes held, and lined up the two sides by the potentials at their atoms. The insulator's edges are medians over 6 cells of the glass alone, which PET-MAD quenched and r²SCAN relaxed. They are from PBE0 with 1/ε∞ of exact exchange, in one snapshot of PET-MAD's zero-point and 300 K vibrations. The channel's edges are HSE06's at r²SCAN's lattice, with the valence edge raised as spin–orbit coupling raises r²SCAN's. The code is our DFT code, but for the channel's lattice and spin–orbit shift and the glass's ε∞, which are VASP's.", "check_against_measurements": {"summary": "This method failed its check, against internal photoemission from one group on 12 channels and photoemission from seven groups on silicon. Between channels, a change in the insulator's conduction edge over the channel's valence edge was 0.68 eV off (root mean square), where 0.5 was allowed and predicting no change gives 0.70. A change of insulator was 0.69 eV off for electrons, against 0.64, and 0.87 for holes, against 0.92. Without silica, both were about twice as far off as predicting no change. Against internal photoemission, the conduction edges of insulators other than silica lay 0.5 eV too low on silicon, on average, and 0.5 eV too high on germanium. Barriers for holes were 0.7 eV too high on average, and Al₂O₃'s and HfO₂'s on silicon 0.9 to 2.3 eV too high. Nine of the alloy channels weren't compared, SiGe among them. The channel's gap, which the barrier for electrons subtracts, is unchecked, as are the density, the permittivity and the bonds.", "properties": {}}, "caveats": ["The potential feels no long-range field, and it sets where the ions near the interface end up, and so the interface's dipole. Melting eight pairs again in r²SCAN moved their mean barriers by up to 0.7 eV, and the standard errors leave that out.", "A stack has a gap if r²SCAN gives it over 0.3 eV at its one k-point. The others are averaged in, and the mean is unsound if they are the majority.", "By our own rule, a cell is partly crystallised if its cations' strongest Bragg peak is over half a perfect crystal's. Glassy ones have 0.15 to 0.4 of it, and some lie between.", "The hybrid's gaps of these glasses can miss those of real films by about 2 eV either way. Silica's is 9.9 eV against a measured 8.9 (Afanas'ev and Stesmans, 2000)."], "this_stack": {"electron_barrier_ev": 1.333, "hole_barrier_ev": 3.188, "r2scan_gap_at_one_k_point_ev": 0.961}, "mean_of_all_stacks": {"electron_barrier_ev": 1.115, "hole_barrier_ev": 3.405, "percent_with_a_gap": 90.0}, "partly_crystallised": false, "strongest_bragg_peak_of_the_cations": 0.2, "mean_atom_of_the_channel_faces": {"bonds_to_insulator_anions": 2.062, "bonds_to_insulator_cations": 0.0, "bonds_along_the_face": 0.0, "share_with_under_four_bonds": 0.0}, "largest_force_left_ev_angstrom": 0.252, "quench_ps": 13.8, "structure_from_learned_potential": {"lattice_angstrom": [[11.361, 0.0, 0.0], [0.0, 11.361, 0.0], [0.0, 0.0, 36.454]], "sites_fractional": [["Ge", 0.9962, 0.9661, 0.3943], ["Ge", 0.2591, 0.2879, 0.3908], ["Ge", 0.0248, 0.537, 0.3893], ["Ge", 0.2334, 0.7337, 0.3803], ["Ge", 0.5196, 0.0313, 0.3861], ["Ge", 0.7428, 0.2316, 0.3886], ["Ge", 0.4837, 0.482, 0.393], ["Ge", 0.7619, 0.7765, 0.3898], ["Ge", 0.1228, 0.3889, 0.3499], ["Ge", 0.3652, 0.1349, 0.3524], ["Ge", 0.1171, 0.8719, 0.3467], ["Ge", 0.3821, 0.6182, 0.3497], ["Ge", 0.6271, 0.3777, 0.3532], ["Ge", 0.8891, 0.1183, 0.3539], ["Ge", 0.6257, 0.8832, 0.3495], ["Ge", 0.8727, 0.6319, 0.3519], ["Ge", 0.0025, 0.2511, 0.3136], ["Ge", 0.2487, 0.0026, 0.3127], ["Ge", 0.9938, 0.7476, 0.31], ["Ge", 0.2531, 0.5017, 0.3105], ["Ge", 0.5001, 0.2528, 0.3131], ["Ge", 0.7569, 0.0046, 0.3122], ["Ge", 0.5025, 0.7511, 0.3125], ["Ge", 0.75, 0.5018, 0.3136], ["Ge", 0.125, 0.125, 0.2727], ["Ge", 0.375, 0.375, 0.2727], ["Ge", 0.125, 0.625, 0.2727], ["Ge", 0.375, 0.875, 0.2727], ["Ge", 0.625, 0.125, 0.2727], ["Ge", 0.875, 0.375, 0.2727], ["Ge", 0.625, 0.625, 0.2727], ["Ge", 0.875, 0.875, 0.2727], ["Ge", 0.0, 0.0, 0.2337], ["Ge", 0.25, 0.25, 0.2337], ["Ge", 0.0, 0.5, 0.2337], ["Ge", 0.25, 0.75, 0.2337], ["Ge", 0.5, 0.0, 0.2337], ["Ge", 0.75, 0.25, 0.2337], ["Ge", 0.5, 0.5, 0.2337], ["Ge", 0.75, 0.75, 0.2337], ["Ge", 0.125, 0.375, 0.1948], ["Ge", 0.375, 0.125, 0.1948], ["Ge", 0.125, 0.875, 0.1948], ["Ge", 0.375, 0.625, 0.1948], ["Ge", 0.625, 0.375, 0.1948], ["Ge", 0.875, 0.125, 0.1948], ["Ge", 0.625, 0.875, 0.1948], ["Ge", 0.875, 0.625, 0.1948], ["Ge", 0.0, 0.25, 0.1558], ["Ge", 0.25, 0.0, 0.1558], ["Ge", 0.0, 0.75, 0.1558], ["Ge", 0.25, 0.5, 0.1558], ["Ge", 0.5, 0.25, 0.1558], ["Ge", 0.75, 0.0, 0.1558], ["Ge", 0.5, 0.75, 0.1558], ["Ge", 0.75, 0.5, 0.1558], ["Ge", 0.125, 0.125, 0.1169], ["Ge", 0.375, 0.375, 0.1169], ["Ge", 0.125, 0.625, 0.1169], ["Ge", 0.375, 0.875, 0.1169], ["Ge", 0.625, 0.125, 0.1169], ["Ge", 0.875, 0.375, 0.1169], ["Ge", 0.625, 0.625, 0.1169], ["Ge", 0.875, 0.875, 0.1169], ["Ge", 0.0042, 0.0006, 0.0768], ["Ge", 0.2463, 0.2488, 0.0781], ["Ge", 0.0031, 0.5013, 0.0779], ["Ge", 0.252, 0.7463, 0.0767], ["Ge", 0.5011, 0.9992, 0.076], ["Ge", 0.7473, 0.2489, 0.0782], ["Ge", 0.501, 0.5005, 0.0768], ["Ge", 0.7479, 0.7519, 0.0777], ["Ge", 0.1236, 0.3737, 0.0391], ["Ge", 0.3696, 0.1246, 0.0391], ["Ge", 0.1312, 0.8726, 0.038], ["Ge", 0.3768, 0.6244, 0.0363], ["Ge", 0.6319, 0.3786, 0.0385], ["Ge", 0.8742, 0.1284, 0.0403], ["Ge", 0.628, 0.8752, 0.036], ["Ge", 0.874, 0.6243, 0.0409], ["Ge", 0.9676, 0.2792, 0.0023], ["Ge", 0.2738, 0.9778, 0.9979], ["Ge", 0.9763, 0.7701, 0.0035], ["Ge", 0.2696, 0.4727, 0.9998], ["Ge", 0.4791, 0.2723, 0.0046], ["Ge", 0.7762, 0.9888, 0.9994], ["Ge", 0.5354, 0.7161, 0.999], ["Ge", 0.7631, 0.4996, 0.9986], ["O", 0.4106, 0.9459, 0.5037], ["O", 0.7987, 0.2525, 0.4339], ["O", 0.9829, 0.1339, 0.4829], ["O", 0.6664, 0.2296, 0.8973], ["O", 0.5367, 0.6024, 0.5232], ["O", 0.769, 0.0155, 0.4694], ["Hf", 0.1542, 0.642, 0.7674], ["O", 0.2733, 0.442, 0.8779], ["O", 0.04, 0.839, 0.8912], ["O", 0.1199, 0.4009, 0.8201], ["O", 0.4531, 0.3786, 0.7164], ["O", 0.2082, 0.2599, 0.9242], ["O", 0.7213, 0.3987, 0.5922], ["O", 0.6389, 0.618, 0.8814], ["O", 0.6936, 0.4327, 0.6728], ["O", 0.4484, 0.8255, 0.5658], ["O", 0.7004, 0.4114, 0.756], ["O", 0.3753, 0.5275, 0.8198], ["O", 0.8772, 0.5009, 0.5319], ["Nb", 0.1105, 0.0398, 0.8264], ["O", 0.7548, 0.5249, 0.4722], ["Nb", 0.3809, 0.5785, 0.6511], ["O", 0.6286, 0.5966, 0.007], ["O", 0.0949, 0.1649, 0.7935], ["O", 0.4723, 0.7477, 0.4628], ["O", 0.2843, 0.7722, 0.7618], ["O", 0.7756, 0.7225, 0.7743], ["O", 0.8618, 0.4356, 0.8241], ["O", 0.8867, 0.8858, 0.9867], ["O", 0.3079, 0.8288, 0.4102], ["Hf", 0.2807, 0.4049, 0.7218], ["O", 0.9651, 0.0417, 0.9163], ["Nb", 0.3098, 0.8547, 0.5321], ["O", 0.8739, 0.3872, 0.9847], ["Nb", 0.4858, 0.591, 0.859], ["Hf", 0.941, 0.791, 0.7912], ["O", 0.6529, 0.914, 0.8039], ["Nb", 0.8244, 0.1639, 0.4771], ["O", 0.5187, 0.8347, 0.7447], ["O", 0.0854, 0.8937, 0.8074], ["Nb", 0.386, 0.8751, 0.4542], ["Nb", 0.4835, 0.6667, 0.5671], ["O", 0.1154, 0.4771, 0.7499], ["O", 0.2274, 0.3902, 0.5022], ["Nb", 0.1084, 0.1185, 0.9273], ["O", 0.7712, 0.1656, 0.7992], ["Nb", 0.1694, 0.415, 0.9143], ["O", 0.9531, 0.2915, 0.5716], ["Nb", 0.6221, 0.7679, 0.7814], ["O", 0.1926, 0.134, 0.4979], ["O", 0.3614, 0.6178, 0.6012], ["O", 0.2865, 0.3389, 0.7757], ["Nb", 0.8275, 0.8335, 0.4734], ["O", 0.3796, 0.9221, 0.8817], ["O", 0.7396, 0.0537, 0.9568], ["O", 0.4743, 0.9925, 0.4305], ["Nb", 0.1952, 0.5426, 0.5273], ["O", 0.2301, 0.8535, 0.4804], ["O", 0.8841, 0.6041, 0.8818], ["O", 0.0722, 0.5912, 0.4992], ["O", 0.1171, 0.5957, 0.8896], ["O", 0.9473, 0.0465, 0.8442], ["Nb", 0.788, 0.0122, 0.8162], ["O", 0.764, 0.2446, 0.5182], ["Hf", 0.0988, 0.9811, 0.4901], ["O", 0.9843, 0.3572, 0.4872], ["Nb", 0.777, 0.3362, 0.7936], ["Nb", 0.2907, 0.3877, 0.8248], ["O", 0.5346, 0.5825, 0.6715], ["O", 0.0763, 0.983, 0.4344], ["O", 0.1713, 0.0834, 0.8771], ["Nb", 0.9178, 0.5281, 0.4792], ["O", 0.2743, 0.4748, 0.6692], ["O", 0.9203, 0.3099, 0.7626], ["Nb", 0.1105, 0.7283, 0.9187], ["O", 0.7436, 0.0135, 0.8727], ["O", 0.7002, 0.7498, 0.433], ["O", 0.6335, 0.3268, 0.8239], ["O", 0.3889, 0.8995, 0.9763], ["Nb", 0.5463, 0.2728, 0.864], ["O", 0.4803, 0.4274, 0.6239], ["Nb", 0.1295, 0.2749, 0.4812], ["O", 0.1792, 0.936, 0.5435], ["O", 0.1366, 0.637, 0.4043], ["O", 0.9116, 0.6955, 0.4642], ["O", 0.2847, 0.0349, 0.8173], ["O", 0.6266, 0.1347, 0.3993], ["O", 0.5476, 0.9516, 0.9252], ["O", 0.7132, 0.7708, 0.5016], ["O", 0.9491, 0.8989, 0.5018], ["Nb", 0.8759, 0.9294, 0.8875], ["O", 0.455, 0.1583, 0.901], ["Hf", 0.6159, 0.6351, 0.4726], ["O", 0.3691, 0.2574, 0.8441], ["O", 0.1501, 0.2746, 0.7222], ["Hf", 0.5912, 0.4753, 0.7177], ["O", 0.3518, 0.7175, 0.6809], ["O", 0.6069, 0.6287, 0.5993], ["O", 0.0461, 0.6408, 0.8129], ["Nb", 0.6046, 0.1067, 0.9292], ["O", 0.3112, 0.5705, 0.7394], ["O", 0.5055, 0.4287, 0.8771], ["O", 0.0259, 0.3904, 0.8918], ["O", 0.3749, 0.3779, 0.4073], ["O", 0.1961, 0.0216, 0.9573], ["O", 0.1983, 0.5109, 0.9578], ["Hf", 0.9993, 0.5115, 0.8502], ["Nb", 0.082, 0.3121, 0.7663], ["O", 0.0327, 0.7355, 0.7473], ["O", 0.526, 0.1041, 0.8375], ["Nb", 0.8325, 0.3589, 0.5533], ["Nb", 0.7649, 0.6503, 0.9111], ["O", 0.1407, 0.5092, 0.5695], ["O", 0.8721, 0.8763, 0.4106], ["O", 0.1726, 0.2665, 0.4313], ["O", 0.5434, 0.1867, 0.9691], ["O", 0.7961, 0.8119, 0.9176], ["O", 0.5461, 0.689, 0.82], ["O", 0.0268, 0.208, 0.9638], ["O", 0.5413, 0.538, 0.433], ["O", 0.3062, 0.679, 0.5324], ["O", 0.3772, 0.3699, 0.983], ["O", 0.5434, 0.6206, 0.7468], ["Nb", 0.382, 0.0673, 0.8569], ["Nb", 0.6283, 0.4775, 0.628], ["O", 0.7664, 0.5558, 0.952], ["O", 0.8607, 0.8415, 0.8416], ["O", 0.8728, 0.9518, 0.7777], ["O", 0.9642, 0.4828, 0.4294], ["O", 0.4102, 0.6898, 0.8889], ["Nb", 0.4208, 0.8358, 0.9266], ["Nb", 0.4006, 0.7189, 0.7317], ["O", 0.0179, 0.7052, 0.961], ["O", 0.5276, 0.7259, 0.9499], ["O", 0.2559, 0.7847, 0.9326]]}, "structure_after_r2scan": {"lattice_angstrom": [[11.361, 0.0, 0.0], [0.0, 11.361, 0.0], [0.0, 0.0, 36.454]], "sites_fractional": [["Ge", 0.9954, 0.9666, 0.3936], ["Ge", 0.2575, 0.2885, 0.3913], ["Ge", 0.0243, 0.5328, 0.3898], ["Ge", 0.2305, 0.7295, 0.3804], ["Ge", 0.5171, 0.0325, 0.386], ["Ge", 0.7377, 0.2298, 0.3873], ["Ge", 0.4805, 0.4806, 0.3923], ["Ge", 0.7619, 0.7786, 0.3885], ["Ge", 0.1221, 0.3874, 0.3502], ["Ge", 0.3629, 0.1347, 0.3531], ["Ge", 0.117, 0.8705, 0.347], ["Ge", 0.3804, 0.6179, 0.3498], ["Ge", 0.6246, 0.3771, 0.353], ["Ge", 0.8871, 0.1196, 0.3542], ["Ge", 0.6231, 0.8837, 0.3497], ["Ge", 0.8723, 0.6301, 0.353], ["Ge", 0.0018, 0.2503, 0.3129], ["Ge", 0.2483, 0.0021, 0.3123], ["Ge", 0.9931, 0.7462, 0.31], ["Ge", 0.2523, 0.5008, 0.3102], ["Ge", 0.4981, 0.2517, 0.3128], ["Ge", 0.7561, 0.0038, 0.312], ["Ge", 0.5014, 0.7502, 0.3119], ["Ge", 0.7494, 0.5011, 0.3132], ["Ge", 0.125, 0.125, 0.2727], ["Ge", 0.375, 0.375, 0.2727], ["Ge", 0.125, 0.625, 0.2727], ["Ge", 0.375, 0.875, 0.2727], ["Ge", 0.625, 0.125, 0.2727], ["Ge", 0.875, 0.375, 0.2727], ["Ge", 0.625, 0.625, 0.2727], ["Ge", 0.875, 0.875, 0.2727], ["Ge", 0.0, 0.0, 0.2337], ["Ge", 0.25, 0.25, 0.2337], ["Ge", 0.0, 0.5, 0.2337], ["Ge", 0.25, 0.75, 0.2337], ["Ge", 0.5, 0.0, 0.2337], ["Ge", 0.75, 0.25, 0.2337], ["Ge", 0.5, 0.5, 0.2337], ["Ge", 0.75, 0.75, 0.2337], ["Ge", 0.125, 0.375, 0.1948], ["Ge", 0.375, 0.125, 0.1948], ["Ge", 0.125, 0.875, 0.1948], ["Ge", 0.375, 0.625, 0.1948], ["Ge", 0.625, 0.375, 0.1948], ["Ge", 0.875, 0.125, 0.1948], ["Ge", 0.625, 0.875, 0.1948], ["Ge", 0.875, 0.625, 0.1948], ["Ge", 0.0, 0.25, 0.1558], ["Ge", 0.25, 0.0, 0.1558], ["Ge", 0.0, 0.75, 0.1558], ["Ge", 0.25, 0.5, 0.1558], ["Ge", 0.5, 0.25, 0.1558], ["Ge", 0.75, 0.0, 0.1558], ["Ge", 0.5, 0.75, 0.1558], ["Ge", 0.75, 0.5, 0.1558], ["Ge", 0.125, 0.125, 0.1169], ["Ge", 0.375, 0.375, 0.1169], ["Ge", 0.125, 0.625, 0.1169], ["Ge", 0.375, 0.875, 0.1169], ["Ge", 0.625, 0.125, 0.1169], ["Ge", 0.875, 0.375, 0.1169], ["Ge", 0.625, 0.625, 0.1169], ["Ge", 0.875, 0.875, 0.1169], ["Ge", 0.0058, 0.9989, 0.0778], ["Ge", 0.246, 0.2476, 0.0779], ["Ge", 0.0037, 0.4995, 0.0777], ["Ge", 0.2521, 0.7463, 0.0775], ["Ge", 0.5008, 0.9986, 0.076], ["Ge", 0.7486, 0.2469, 0.0786], ["Ge", 0.5014, 0.4998, 0.0771], ["Ge", 0.7485, 0.7519, 0.0774], ["Ge", 0.122, 0.3699, 0.0379], ["Ge", 0.3683, 0.1226, 0.0384], ["Ge", 0.1296, 0.8705, 0.0385], ["Ge", 0.3754, 0.6249, 0.0366], ["Ge", 0.6341, 0.378, 0.0393], ["Ge", 0.8769, 0.1243, 0.041], ["Ge", 0.628, 0.8762, 0.0351], ["Ge", 0.876, 0.6241, 0.0405], ["Ge", 0.9666, 0.2707, 0.0013], ["Ge", 0.2679, 0.9755, 0.9983], ["Ge", 0.9782, 0.7687, 0.003], ["Ge", 0.2683, 0.4742, 0.0011], ["Ge", 0.4785, 0.2748, 0.0069], ["Ge", 0.7806, 0.9857, 1.0], ["Ge", 0.5368, 0.713, 0.0004], ["Ge", 0.7649, 0.4983, 0.9994], ["O", 0.4065, 0.9487, 0.5047], ["O", 0.7945, 0.257, 0.4325], ["O", 0.9811, 0.1331, 0.4795], ["O", 0.6751, 0.2322, 0.8963], ["O", 0.5392, 0.6027, 0.5223], ["O", 0.7663, 0.0154, 0.4675], ["Hf", 0.2236, 0.6194, 0.7725], ["O", 0.3049, 0.4134, 0.883], ["O", 0.0499, 0.8113, 0.8911], ["O", 0.1656, 0.3827, 0.8209], ["O", 0.4979, 0.348, 0.7135], ["O", 0.2124, 0.2405, 0.9322], ["O", 0.74, 0.3984, 0.5844], ["O", 0.6448, 0.5773, 0.8802], ["O", 0.7268, 0.4548, 0.6662], ["O", 0.4428, 0.8215, 0.5675], ["O", 0.7402, 0.3903, 0.7506], ["O", 0.3539, 0.5627, 0.8204], ["O", 0.8877, 0.5174, 0.5305], ["Nb", 0.1316, 0.0285, 0.8284], ["O", 0.755, 0.5274, 0.4714], ["Nb", 0.3934, 0.5525, 0.6488], ["O", 0.6271, 0.5908, 0.0054], ["O", 0.1168, 0.1606, 0.7978], ["O", 0.475, 0.7534, 0.4645], ["O", 0.352, 0.7501, 0.7574], ["O", 0.8206, 0.7008, 0.7688], ["O", 0.9164, 0.4022, 0.816], ["O", 0.8828, 0.8779, 0.9846], ["O", 0.307, 0.8179, 0.4121], ["Hf", 0.3301, 0.3793, 0.7234], ["O", 0.9636, 0.0174, 0.9129], ["Nb", 0.3077, 0.857, 0.5326], ["O", 0.8683, 0.3784, 0.9865], ["Nb", 0.501, 0.603, 0.8504], ["Hf", 0.9927, 0.7671, 0.7887], ["O", 0.6883, 0.8955, 0.7915], ["Nb", 0.8218, 0.1648, 0.4746], ["O", 0.5769, 0.8011, 0.7299], ["O", 0.1183, 0.8764, 0.811], ["Nb", 0.3832, 0.8758, 0.4541], ["Nb", 0.481, 0.6636, 0.5655], ["O", 0.1636, 0.4599, 0.7531], ["O", 0.2126, 0.3857, 0.5046], ["Nb", 0.0981, 0.105, 0.9273], ["O", 0.8066, 0.1413, 0.7888], ["Nb", 0.189, 0.3932, 0.9161], ["O", 0.9727, 0.2969, 0.568], ["Nb", 0.6663, 0.7431, 0.7717], ["O", 0.1857, 0.137, 0.4985], ["O", 0.3711, 0.5862, 0.5974], ["O", 0.3621, 0.3541, 0.779], ["Nb", 0.8248, 0.839, 0.4715], ["O", 0.4054, 0.92, 0.881], ["O", 0.7436, 0.0644, 0.9594], ["O", 0.4651, 0.9966, 0.4303], ["Nb", 0.1946, 0.5451, 0.5262], ["O", 0.2281, 0.8535, 0.4809], ["O", 0.8975, 0.5645, 0.8784], ["O", 0.0797, 0.5967, 0.4958], ["O", 0.136, 0.5725, 0.8906], ["O", 0.9643, 0.0266, 0.8403], ["Nb", 0.8221, 0.9881, 0.8074], ["O", 0.7692, 0.2366, 0.5175], ["Hf", 0.0975, 0.9807, 0.4892], ["O", 0.9657, 0.3525, 0.4918], ["Nb", 0.8213, 0.3105, 0.786], ["Nb", 0.3354, 0.3865, 0.8276], ["O", 0.5331, 0.573, 0.6783], ["O", 0.0786, 0.9789, 0.4336], ["O", 0.1701, 0.0736, 0.8784], ["Nb", 0.9186, 0.539, 0.4778], ["O", 0.2994, 0.4434, 0.6699], ["O", 0.9599, 0.2885, 0.7532], ["Nb", 0.1258, 0.7078, 0.9194], ["O", 0.7599, 0.9843, 0.863], ["O", 0.6994, 0.7507, 0.4319], ["O", 0.6898, 0.3043, 0.8224], ["O", 0.3823, 0.8992, 0.9759], ["Nb", 0.5767, 0.2575, 0.8553], ["O", 0.5114, 0.4208, 0.625], ["Nb", 0.1178, 0.2731, 0.4813], ["O", 0.1753, 0.9365, 0.5435], ["O", 0.1353, 0.633, 0.4047], ["O", 0.9122, 0.699, 0.461], ["O", 0.3057, 0.0233, 0.8179], ["O", 0.6249, 0.1325, 0.4007], ["O", 0.5531, 0.9604, 0.9321], ["O", 0.7155, 0.7733, 0.5004], ["O", 0.9471, 0.8998, 0.5005], ["Nb", 0.8855, 0.902, 0.8814], ["O", 0.4755, 0.1456, 0.8959], ["Hf", 0.6156, 0.6369, 0.4705], ["O", 0.3956, 0.235, 0.8415], ["O", 0.2075, 0.2484, 0.7306], ["Hf", 0.6271, 0.457, 0.7132], ["O", 0.3583, 0.6959, 0.6745], ["O", 0.6081, 0.629, 0.5989], ["O", 0.0837, 0.6196, 0.8138], ["Nb", 0.6095, 0.1164, 0.9316], ["O", 0.3564, 0.55, 0.7357], ["O", 0.5053, 0.4217, 0.8499], ["O", 0.0551, 0.3625, 0.889], ["O", 0.372, 0.379, 0.4083], ["O", 0.1766, 0.0065, 0.9591], ["O", 0.2013, 0.5044, 0.9577], ["Hf", 0.0315, 0.4902, 0.8487], ["Nb", 0.1141, 0.3026, 0.768], ["O", 0.1048, 0.7161, 0.7502], ["O", 0.5659, 0.0974, 0.8323], ["Nb", 0.8581, 0.3599, 0.545], ["Nb", 0.7764, 0.6189, 0.9065], ["O", 0.1299, 0.5284, 0.5679], ["O", 0.87, 0.8782, 0.4102], ["O", 0.1689, 0.2685, 0.4321], ["O", 0.5387, 0.2022, 0.9676], ["O", 0.8018, 0.7821, 0.9098], ["O", 0.5826, 0.6892, 0.8152], ["O", 0.0061, 0.1956, 0.9607], ["O", 0.5372, 0.5404, 0.4323], ["O", 0.3091, 0.6805, 0.5317], ["O", 0.3805, 0.3754, 0.9856], ["O", 0.5863, 0.5938, 0.7467], ["Nb", 0.4187, 0.0561, 0.8523], ["Nb", 0.6575, 0.4787, 0.6204], ["O", 0.7755, 0.55, 0.9519], ["O", 0.8899, 0.8158, 0.8359], ["O", 0.919, 0.9265, 0.7725], ["O", 0.9745, 0.4732, 0.4313], ["O", 0.4443, 0.7003, 0.8845], ["Nb", 0.4318, 0.8378, 0.9275], ["Nb", 0.4472, 0.6929, 0.7214], ["O", 0.0329, 0.7003, 0.9625], ["O", 0.5285, 0.7248, 0.9512], ["O", 0.2712, 0.7726, 0.9291]]}, "definitions": "The barrier for holes is the channel's valence edge less the insulator's, and that for electrons is the insulator's conduction edge less the channel's. By our own rule, the glass's valence edge passes over one filled level for every 20 anions, which in oxides usually puts it 0.2 to 0.7 eV under the highest, and with nitrogen can put it further. Its conduction edge passes over up to as many empty levels that are spread over fewer than ten atoms.", "run_times": ["r²SCAN and HSE06 on the channel's crystal in our DFT code (8 atoms): 44 s on 16 vCPUs (Intel Xeon).", "melt, quench and vibrations of the glass with PET-MAD, 6 runs (102 atoms): 2,470 to 2,648 s each on 4 vCPUs (AMD EPYC).", "r²SCAN relaxation of the glass in our DFT code, 6 runs (102 atoms): 309 to 752 s each on 16 vCPUs (AMD EPYC, Intel Xeon).", "levels of the glass in our DFT code, once with HSE06 and twice with dielectric-dependent PBE0, 6 runs (102 atoms): 361 to 757 s each on 16 vCPUs (AMD EPYC, Intel Xeon).", "melt and quench of the insulator on the channel with PET-MAD, 10 runs (223 atoms): 582 to 1,349 s each on 16 vCPUs (AMD EPYC, Intel Xeon).", "r²SCAN relaxation of the stack in our DFT code, 10 runs (223 atoms): 328 to 590 s each on 16 vCPUs (AMD EPYC, Intel Xeon)."]}